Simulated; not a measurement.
{"material": "amorphous SiO₂ on GaAs", "family": "amorphous insulators on silicon, germanium and other cubic channels", "design": {"channel": "GaAs", "host": "Si", "guest": null, "share": 0.3, "nitrogen": 0}, "what": "one periodic stack of amorphous SiO₂ and GaAs(001), with two interfaces", "formula": "Ga48As40O110Si49", "method": "A stack is periodic, with two abrupt interfaces on GaAs(001), and has no native oxide, interlayer, hydrogen or fixed charge. Both of the channel's faces end in Ga. The insulator has just enough extra anions to take the electrons of the faces' cut bonds. The insulator was melted and quenched between the faces by the learned potential PET-MAD, with every mass set to 25 u, under restraints that keep the channel whole, its back bonds free of anions, the anions apart and the film unpolarised. Then r²SCAN relaxed it for up to about eight steps at one k-point, with the channel's inner planes held, and lined up the two sides by the potentials at their atoms. The insulator's edges are medians over 6 cells of the glass alone, which PET-MAD quenched and r²SCAN relaxed. They are from PBE0 with 1/ε∞ of exact exchange, in one snapshot of PET-MAD's zero-point and 300 K vibrations. The channel's edges are HSE06's at r²SCAN's lattice, with the valence edge raised as spin–orbit coupling raises r²SCAN's. The code is our DFT code, but for the channel's lattice and spin–orbit shift and the glass's ε∞, which are VASP's.", "check_against_measurements": {"summary": "This method failed its check, against internal photoemission from one group on 12 channels and photoemission from seven groups on silicon. Between channels, a change in the insulator's conduction edge over the channel's valence edge was 0.68 eV off (root mean square), where 0.5 was allowed and predicting no change gives 0.70. A change of insulator was 0.69 eV off for electrons, against 0.64, and 0.87 for holes, against 0.92. Without silica, both were about twice as far off as predicting no change. Against internal photoemission, the conduction edges of insulators other than silica lay 0.5 eV too low on silicon, on average, and 0.5 eV too high on germanium. Barriers for holes were 0.7 eV too high on average, and Al₂O₃'s and HfO₂'s on silicon 0.9 to 2.3 eV too high. Nine of the alloy channels weren't compared, SiGe among them. The channel's gap, which the barrier for electrons subtracts, is unchecked, as are the density, the permittivity and the bonds.", "properties": {}}, "caveats": ["The potential feels no long-range field, and it sets where the ions near the interface end up, and so the interface's dipole. Melting eight pairs again in r²SCAN moved their mean barriers by up to 0.7 eV, and the standard errors leave that out.", "A stack has a gap if r²SCAN gives it over 0.3 eV at its one k-point. The others are averaged in, and the mean is unsound if they are the majority.", "By our own rule, a cell is partly crystallised if its cations' strongest Bragg peak is over half a perfect crystal's. Glassy ones have 0.15 to 0.4 of it, and some lie between.", "The hybrid's gaps of these glasses can miss those of real films by about 2 eV either way. Silica's is 9.9 eV against a measured 8.9 (Afanas'ev and Stesmans, 2000)."], "this_stack": {"electron_barrier_ev": 4.227, "hole_barrier_ev": 4.371, "r2scan_gap_at_one_k_point_ev": 1.777}, "mean_of_all_stacks": {"electron_barrier_ev": 3.263, "hole_barrier_ev": 5.335, "percent_with_a_gap": 100.0}, "partly_crystallised": false, "strongest_bragg_peak_of_the_cations": 0.183, "mean_atom_of_the_channel_faces": {"bonds_to_insulator_anions": 1.875, "bonds_to_insulator_cations": 0.062, "bonds_along_the_face": 0.0, "share_with_under_four_bonds": 0.125}, "largest_force_left_ev_angstrom": 0.065, "quench_ps": 13.8, "structure_from_learned_potential": {"lattice_angstrom": [[11.336, 0.0, 0.0], [0.0, 11.336, 0.0], [0.0, 0.0, 33.946]], "sites_fractional": [["Ga", 0.9848, 0.9948, 0.4227], ["Ga", 0.2455, 0.2325, 0.4215], ["Ga", 0.0128, 0.5012, 0.4061], ["Ga", 0.2141, 0.7093, 0.4152], ["Ga", 0.4856, 0.9812, 0.4159], ["Ga", 0.7868, 0.2688, 0.4213], ["Ga", 0.5031, 0.4848, 0.4009], ["Ga", 0.7709, 0.7848, 0.421], ["As", 0.1441, 0.3694, 0.372], ["As", 0.3716, 0.1201, 0.3768], ["As", 0.1266, 0.8782, 0.3801], ["As", 0.375, 0.6278, 0.3727], ["As", 0.6478, 0.3635, 0.3726], ["As", 0.881, 0.1265, 0.377], ["As", 0.6391, 0.8884, 0.3752], ["As", 0.8657, 0.6295, 0.3773], ["Ga", 0.0075, 0.2513, 0.3343], ["Ga", 0.2479, 0.9985, 0.3343], ["Ga", 0.9988, 0.7527, 0.3363], ["Ga", 0.2534, 0.5014, 0.3313], ["Ga", 0.4997, 0.2455, 0.3343], ["Ga", 0.7564, 0.0072, 0.3329], ["Ga", 0.5091, 0.758, 0.3347], ["Ga", 0.7549, 0.5053, 0.3322], ["As", 0.125, 0.125, 0.2922], ["As", 0.375, 0.375, 0.2922], ["As", 0.125, 0.625, 0.2922], ["As", 0.375, 0.875, 0.2922], ["As", 0.625, 0.125, 0.2922], ["As", 0.875, 0.375, 0.2922], ["As", 0.625, 0.625, 0.2922], ["As", 0.875, 0.875, 0.2922], ["Ga", 0.0, 0.0, 0.2505], ["Ga", 0.25, 0.25, 0.2505], ["Ga", 0.0, 0.5, 0.2505], ["Ga", 0.25, 0.75, 0.2505], ["Ga", 0.5, 0.0, 0.2505], ["Ga", 0.75, 0.25, 0.2505], ["Ga", 0.5, 0.5, 0.2505], ["Ga", 0.75, 0.75, 0.2505], ["As", 0.125, 0.375, 0.2087], ["As", 0.375, 0.125, 0.2087], ["As", 0.125, 0.875, 0.2087], ["As", 0.375, 0.625, 0.2087], ["As", 0.625, 0.375, 0.2087], ["As", 0.875, 0.125, 0.2087], ["As", 0.625, 0.875, 0.2087], ["As", 0.875, 0.625, 0.2087], ["Ga", 0.0, 0.25, 0.167], ["Ga", 0.25, 0.0, 0.167], ["Ga", 0.0, 0.75, 0.167], ["Ga", 0.25, 0.5, 0.167], ["Ga", 0.5, 0.25, 0.167], ["Ga", 0.75, 0.0, 0.167], ["Ga", 0.5, 0.75, 0.167], ["Ga", 0.75, 0.5, 0.167], ["As", 0.125, 0.125, 0.1252], ["As", 0.375, 0.375, 0.1252], ["As", 0.125, 0.625, 0.1252], ["As", 0.375, 0.875, 0.1252], ["As", 0.625, 0.125, 0.1252], ["As", 0.875, 0.375, 0.1252], ["As", 0.625, 0.625, 0.1252], ["As", 0.875, 0.875, 0.1252], ["Ga", 0.997, 0.9983, 0.0818], ["Ga", 0.2576, 0.2455, 0.0872], ["Ga", 0.9903, 0.5107, 0.0846], ["Ga", 0.2453, 0.7584, 0.0834], ["Ga", 0.5034, 0.9923, 0.0851], ["Ga", 0.7544, 0.2507, 0.0805], ["Ga", 0.5102, 0.495, 0.0836], ["Ga", 0.7504, 0.7488, 0.0801], ["As", 0.1247, 0.3753, 0.053], ["As", 0.3839, 0.1241, 0.0472], ["As", 0.128, 0.8863, 0.037], ["As", 0.373, 0.6224, 0.0457], ["As", 0.6469, 0.3935, 0.0389], ["As", 0.8757, 0.1166, 0.0369], ["As", 0.6233, 0.88, 0.0372], ["As", 0.8816, 0.6313, 0.0345], ["Ga", 0.0192, 0.254, 0.007], ["Ga", 0.2403, 0.0464, 0.0015], ["Ga", 0.0181, 0.7511, 0.9921], ["Ga", 0.222, 0.5138, 0.0114], ["Ga", 0.516, 0.2526, 0.0101], ["Ga", 0.7071, 0.0408, 0.993], ["Ga", 0.4795, 0.7556, 0.0038], ["Ga", 0.819, 0.4672, 0.9893], ["O", 0.6273, 0.2022, 0.6834], ["O", 0.7519, 0.4575, 0.5746], ["O", 0.2243, 0.7171, 0.5449], ["O", 0.0842, 0.0937, 0.5476], ["Si", 0.6146, 0.0697, 0.7012], ["Si", 0.8718, 0.1523, 0.8968], ["O", 0.1745, 0.2017, 0.981], ["O", 0.2206, 0.3482, 0.5428], ["Si", 0.8454, 0.4853, 0.8187], ["O", 0.4676, 0.0553, 0.4631], ["O", 0.0673, 0.7707, 0.483], ["O", 0.9086, 0.2839, 0.9097], ["O", 0.896, 0.9013, 0.875], ["O", 0.6248, 0.1722, 0.9836], ["O", 0.3141, 0.1713, 0.7269], ["Si", 0.2465, 0.3747, 0.4968], ["O", 0.44, 0.8612, 0.8293], ["O", 0.5625, 0.6064, 0.5744], ["Si", 0.2759, 0.2925, 0.961], ["O", 0.4409, 0.8232, 0.4247], ["O", 0.9179, 0.0597, 0.9311], ["O", 0.4577, 0.8592, 0.5014], ["Si", 0.1826, 0.2022, 0.6499], ["Si", 0.9672, 0.9299, 0.9164], ["O", 0.7254, 0.5901, 0.633], ["Si", 0.7099, 0.6397, 0.8088], ["O", 0.2653, 0.9566, 0.6971], ["Si", 0.9719, 0.1113, 0.5183], ["O", 0.7764, 0.0077, 0.8114], ["O", 0.7008, 0.9824, 0.6779], ["Si", 0.1944, 0.7848, 0.5039], ["O", 0.6573, 0.0044, 0.4994], ["O", 0.7914, 0.2145, 0.7741], ["O", 0.0432, 0.4921, 0.9127], ["O", 0.2879, 0.9875, 0.9555], ["O", 0.304, 0.0493, 0.8811], ["O", 0.543, 0.3769, 0.6351], ["O", 0.6142, 0.7904, 0.6186], ["O", 0.0902, 0.1917, 0.4372], ["O", 0.4734, 0.7097, 0.8855], ["O", 0.5886, 0.1644, 0.6078], ["O", 0.7496, 0.1993, 0.4671], ["Si", 0.8172, 0.9074, 0.6894], ["O", 0.909, 0.3999, 0.7867], ["Si", 0.5134, 0.9912, 0.5027], ["O", 0.2172, 0.9251, 0.5123], ["O", 0.9241, 0.3677, 0.4363], ["O", 0.2835, 0.8254, 0.901], ["O", 0.6741, 0.7604, 0.4628], ["O", 0.6437, 0.7316, 0.837], ["O", 0.0925, 0.0468, 0.7483], ["O", 0.9452, 0.3713, 0.9828], ["Si", 0.346, 0.0728, 0.6938], ["O", 0.6456, 0.7119, 0.6909], ["O", 0.6688, 0.6699, 0.7646], ["Si", 0.7057, 0.1101, 0.7872], ["O", 0.6791, 0.9676, 0.9466], ["O", 0.4174, 0.7923, 0.5799], ["O", 0.9938, 0.9286, 0.8052], ["Si", 0.6307, 0.0326, 0.9074], ["O", 0.3154, 0.7323, 0.699], ["O", 0.479, 0.0426, 0.546], ["O", 0.376, 0.8663, 0.7575], ["O", 0.4104, 0.0697, 0.7943], ["O", 0.8125, 0.4922, 0.9358], ["O", 0.3334, 0.4876, 0.4985], ["Si", 0.7151, 0.7454, 0.5081], ["Si", 0.6281, 0.2628, 0.6402], ["O", 0.4183, 0.568, 0.6555], ["O", 0.0867, 0.1163, 0.6701], ["Si", 0.742, 0.7026, 0.726], ["O", 0.1269, 0.6199, 0.9755], ["O", 0.4108, 0.7255, 0.9584], ["O", 0.8563, 0.6306, 0.8111], ["O", 0.7296, 0.6064, 0.5182], ["Si", 0.4717, 0.4991, 0.4883], ["Si", 0.2432, 0.9574, 0.9114], ["O", 0.0252, 0.4671, 0.7159], ["O", 0.6304, 0.8003, 0.5422], ["O", 0.3159, 0.2492, 0.9184], ["Si", 0.1103, 0.9361, 0.7779], ["O", 0.9763, 0.2431, 0.5016], ["O", 0.3229, 0.3979, 0.6164], ["Si", 0.4639, 0.1961, 0.8066], ["Si", 0.3631, 0.937, 0.7988], ["O", 0.6985, 0.4962, 0.8172], ["O", 0.8376, 0.0996, 0.5335], ["O", 0.9339, 0.1157, 0.8547], ["O", 0.1189, 0.4014, 0.4758], ["O", 0.3858, 0.325, 0.9882], ["O", 0.6005, 0.9203, 0.879], ["O", 0.1625, 0.3246, 0.6727], ["Si", 0.7193, 0.1322, 0.5075], ["O", 0.2077, 0.9096, 0.5881], ["O", 0.8876, 0.4529, 0.8619], ["O", 0.2148, 0.4272, 0.9593], ["Si", 0.2745, 0.8414, 0.7252], ["Si", 0.3599, 0.7141, 0.9143], ["O", 0.8228, 0.8084, 0.6537], ["O", 0.181, 0.2255, 0.6031], ["O", 0.2352, 0.3936, 0.7413], ["Si", 0.9588, 0.8605, 0.4956], ["Si", 0.8999, 0.9864, 0.8355], ["O", 0.8436, 0.6099, 0.7129], ["O", 0.1032, 0.9586, 0.9059], ["O", 0.9712, 0.2231, 0.7289], ["Si", 0.5527, 0.7486, 0.5783], ["O", 0.628, 0.2099, 0.5341], ["O", 0.4803, 0.03, 0.6947], ["Si", 0.1328, 0.9588, 0.5505], ["O", 0.2495, 0.7054, 0.6242], ["Si", 0.3901, 0.1604, 0.8896], ["O", 0.3132, 0.1415, 0.6536], ["Si", 0.7837, 0.4631, 0.6219], ["Si", 0.8961, 0.4868, 0.6969], ["Si", 0.4315, 0.7656, 0.4675], ["O", 0.3041, 0.2735, 0.4694], ["O", 0.265, 0.6021, 0.9116], ["O", 0.5032, 0.4268, 0.4492], ["O", 0.1159, 0.5968, 0.4295], ["O", 0.4113, 0.2331, 0.8493], ["Si", 0.2764, 0.7811, 0.5851], ["O", 0.4335, 0.2974, 0.7736], ["Si", 0.2969, 0.6405, 0.6637], ["Si", 0.3499, 0.3082, 0.7346], ["O", 0.9001, 0.8629, 0.4432], ["Si", 0.156, 0.5415, 0.9348], ["O", 0.9594, 0.8272, 0.9492], ["O", 0.4868, 0.6395, 0.4788], ["O", 0.7315, 0.1252, 0.8917], ["Si", 0.5253, 0.1669, 0.5646], ["O", 0.6459, 0.0589, 0.7475], ["O", 0.4072, 0.2448, 0.5677], ["O", 0.9201, 0.0013, 0.6978], ["Si", 0.4193, 0.4254, 0.6509], ["O", 0.148, 0.8265, 0.7484], ["O", 0.815, 0.3831, 0.7166], ["O", 0.9048, 0.4775, 0.6487], ["O", 0.8039, 0.8316, 0.73], ["Si", 0.2847, 0.3035, 0.5824], ["O", 0.0129, 0.8856, 0.5423], ["O", 0.5101, 0.1125, 0.9095], ["O", 0.5613, 0.4509, 0.5219], ["Si", 0.8749, 0.3056, 0.7516], ["Si", 0.0173, 0.0975, 0.7116], ["O", 0.6034, 0.1728, 0.813], ["O", 0.9858, 0.0094, 0.482], ["Si", 0.6537, 0.5268, 0.5485], ["O", 0.8405, 0.8057, 0.5129], ["O", 0.2837, 0.74, 0.4684], ["Si", 0.5405, 0.8077, 0.8578], ["Si", 0.7043, 0.7243, 0.6476], ["O", 0.7534, 0.327, 0.6342], ["O", 0.4076, 0.3639, 0.6945], ["Si", 0.0281, 0.2992, 0.4622], ["Si", 0.9101, 0.4286, 0.9079], ["O", 0.2221, 0.9479, 0.8079], ["Si", 0.1566, 0.4331, 0.7029], ["O", 0.2021, 0.5469, 0.6792]]}, "structure_after_r2scan": {"lattice_angstrom": [[11.336, 0.0, 0.0], [0.0, 11.336, 0.0], [0.0, 0.0, 33.946]], "sites_fractional": [["Ga", 0.9791, 1.0, 0.4238], ["Ga", 0.2382, 0.2322, 0.4222], ["Ga", 0.0094, 0.5021, 0.4078], ["Ga", 0.2091, 0.7139, 0.4151], ["Ga", 0.4795, 0.9821, 0.4161], ["Ga", 0.7784, 0.2713, 0.4224], ["Ga", 0.4983, 0.4891, 0.4014], ["Ga", 0.7641, 0.7874, 0.422], ["As", 0.1388, 0.3695, 0.3729], ["As", 0.3664, 0.1209, 0.3772], ["As", 0.1207, 0.882, 0.3808], ["As", 0.37, 0.6304, 0.3729], ["As", 0.643, 0.3665, 0.3733], ["As", 0.8746, 0.1284, 0.3777], ["As", 0.6351, 0.8898, 0.3756], ["As", 0.8627, 0.6303, 0.3787], ["Ga", 0.0043, 0.2495, 0.3347], ["Ga", 0.2455, 0.9971, 0.3345], ["Ga", 0.9968, 0.752, 0.3369], ["Ga", 0.2518, 0.4996, 0.3318], ["Ga", 0.4975, 0.2448, 0.3348], ["Ga", 0.7552, 0.0065, 0.3332], ["Ga", 0.5077, 0.7574, 0.335], ["Ga", 0.7546, 0.5053, 0.3328], ["As", 0.125, 0.125, 0.2922], ["As", 0.375, 0.375, 0.2922], ["As", 0.125, 0.625, 0.2922], ["As", 0.375, 0.875, 0.2922], ["As", 0.625, 0.125, 0.2922], ["As", 0.875, 0.375, 0.2922], ["As", 0.625, 0.625, 0.2922], ["As", 0.875, 0.875, 0.2922], ["Ga", 0.0, 0.0, 0.2505], ["Ga", 0.25, 0.25, 0.2505], ["Ga", 0.0, 0.5, 0.2505], ["Ga", 0.25, 0.75, 0.2505], ["Ga", 0.5, 0.0, 0.2505], ["Ga", 0.75, 0.25, 0.2505], ["Ga", 0.5, 0.5, 0.2505], ["Ga", 0.75, 0.75, 0.2505], ["As", 0.125, 0.375, 0.2087], ["As", 0.375, 0.125, 0.2087], ["As", 0.125, 0.875, 0.2087], ["As", 0.375, 0.625, 0.2087], ["As", 0.625, 0.375, 0.2087], ["As", 0.875, 0.125, 0.2087], ["As", 0.625, 0.875, 0.2087], ["As", 0.875, 0.625, 0.2087], ["Ga", 0.0, 0.25, 0.167], ["Ga", 0.25, 0.0, 0.167], ["Ga", 0.0, 0.75, 0.167], ["Ga", 0.25, 0.5, 0.167], ["Ga", 0.5, 0.25, 0.167], ["Ga", 0.75, 0.0, 0.167], ["Ga", 0.5, 0.75, 0.167], ["Ga", 0.75, 0.5, 0.167], ["As", 0.125, 0.125, 0.1252], ["As", 0.375, 0.375, 0.1252], ["As", 0.125, 0.625, 0.1252], ["As", 0.375, 0.875, 0.1252], ["As", 0.625, 0.125, 0.1252], ["As", 0.875, 0.375, 0.1252], ["As", 0.625, 0.625, 0.1252], ["As", 0.875, 0.875, 0.1252], ["Ga", 0.9955, 0.9982, 0.0817], ["Ga", 0.2587, 0.2442, 0.0869], ["Ga", 0.9898, 0.5105, 0.0847], ["Ga", 0.2451, 0.7569, 0.0833], ["Ga", 0.5028, 0.992, 0.0846], ["Ga", 0.7535, 0.2489, 0.0805], ["Ga", 0.5087, 0.4952, 0.0837], ["Ga", 0.7497, 0.7477, 0.0803], ["As", 0.1222, 0.3723, 0.0537], ["As", 0.3805, 0.1202, 0.0459], ["As", 0.1239, 0.8818, 0.037], ["As", 0.3691, 0.6178, 0.0449], ["As", 0.6407, 0.3885, 0.0389], ["As", 0.8695, 0.112, 0.0366], ["As", 0.619, 0.8749, 0.0367], ["As", 0.8758, 0.6266, 0.0352], ["Ga", 0.0111, 0.2525, 0.0087], ["Ga", 0.2318, 0.0422, 0.0014], ["Ga", 0.0091, 0.7466, 0.9929], ["Ga", 0.2137, 0.5115, 0.0116], ["Ga", 0.5117, 0.2473, 0.008], ["Ga", 0.6969, 0.0339, 0.9917], ["Ga", 0.4684, 0.7552, 0.0027], ["Ga", 0.8058, 0.4598, 0.9911], ["O", 0.6145, 0.1967, 0.6848], ["O", 0.7369, 0.4617, 0.5764], ["O", 0.2171, 0.718, 0.5441], ["O", 0.0668, 0.089, 0.5506], ["Si", 0.5931, 0.0651, 0.7025], ["Si", 0.8479, 0.144, 0.8989], ["O", 0.1661, 0.1981, 0.9826], ["O", 0.2109, 0.3495, 0.5435], ["Si", 0.8241, 0.4754, 0.821], ["O", 0.4553, 0.0554, 0.4633], ["O", 0.0626, 0.7755, 0.4813], ["O", 0.8865, 0.2743, 0.9126], ["O", 0.8776, 0.8931, 0.8755], ["O", 0.6289, 0.1735, 0.9828], ["O", 0.2888, 0.1656, 0.7281], ["Si", 0.237, 0.3734, 0.4974], ["O", 0.4188, 0.8478, 0.8281], ["O", 0.5481, 0.6087, 0.5743], ["Si", 0.2652, 0.2872, 0.961], ["O", 0.4376, 0.824, 0.4247], ["O", 0.8913, 0.0486, 0.9328], ["O", 0.4523, 0.8591, 0.5017], ["Si", 0.1581, 0.2007, 0.6503], ["Si", 0.9486, 0.923, 0.9169], ["O", 0.6998, 0.5848, 0.6369], ["Si", 0.6881, 0.6296, 0.8113], ["O", 0.2432, 0.9532, 0.6965], ["Si", 0.9582, 0.1116, 0.5202], ["O", 0.755, 0.0014, 0.8125], ["O", 0.6784, 0.9747, 0.68], ["Si", 0.1879, 0.7884, 0.5036], ["O", 0.6465, 0.0092, 0.4998], ["O", 0.775, 0.2015, 0.7724], ["O", 0.0271, 0.4807, 0.9142], ["O", 0.271, 0.9838, 0.9544], ["O", 0.2855, 0.0415, 0.88], ["O", 0.5254, 0.3709, 0.6376], ["O", 0.6005, 0.7889, 0.62], ["O", 0.0815, 0.1881, 0.4374], ["O", 0.4509, 0.7078, 0.8875], ["O", 0.5739, 0.1602, 0.6091], ["O", 0.7378, 0.2059, 0.4687], ["Si", 0.7959, 0.9026, 0.6924], ["O", 0.8863, 0.3904, 0.7885], ["Si", 0.503, 0.993, 0.503], ["O", 0.2069, 0.9286, 0.5136], ["O", 0.9173, 0.3662, 0.4367], ["O", 0.2548, 0.819, 0.9007], ["O", 0.6639, 0.764, 0.4633], ["O", 0.6231, 0.7213, 0.8399], ["O", 0.0726, 0.045, 0.7489], ["O", 0.937, 0.3707, 0.9848], ["Si", 0.3225, 0.0705, 0.6941], ["O", 0.6224, 0.7115, 0.6936], ["O", 0.6464, 0.6631, 0.7674], ["Si", 0.6853, 0.1035, 0.7878], ["O", 0.6478, 0.9577, 0.9474], ["O", 0.4071, 0.7964, 0.5802], ["O", 0.9745, 0.9275, 0.806], ["Si", 0.6054, 0.0259, 0.9081], ["O", 0.2898, 0.7291, 0.6987], ["O", 0.4667, 0.0415, 0.5464], ["O", 0.3548, 0.8642, 0.7565], ["O", 0.398, 0.0613, 0.7955], ["O", 0.7969, 0.4851, 0.9376], ["O", 0.3222, 0.4875, 0.4976], ["Si", 0.7057, 0.7445, 0.5085], ["Si", 0.6124, 0.2583, 0.6418], ["O", 0.4012, 0.5621, 0.6586], ["O", 0.0633, 0.1122, 0.6701], ["Si", 0.7181, 0.6996, 0.7289], ["O", 0.114, 0.6126, 0.9765], ["O", 0.3822, 0.7292, 0.9599], ["O", 0.8343, 0.6204, 0.8133], ["O", 0.7144, 0.6046, 0.5178], ["Si", 0.4609, 0.4988, 0.4882], ["Si", 0.2219, 0.9534, 0.9111], ["O", 0.0051, 0.4697, 0.7176], ["O", 0.6248, 0.8011, 0.5435], ["O", 0.2929, 0.2433, 0.9174], ["Si", 0.0904, 0.9342, 0.7785], ["O", 0.9698, 0.2413, 0.5023], ["O", 0.3058, 0.3951, 0.6182], ["Si", 0.4461, 0.1902, 0.8072], ["Si", 0.3446, 0.9305, 0.7987], ["O", 0.6771, 0.4859, 0.8194], ["O", 0.8237, 0.106, 0.5352], ["O", 0.9101, 0.1095, 0.8566], ["O", 0.1104, 0.3996, 0.4756], ["O", 0.3816, 0.3176, 0.9851], ["O", 0.5751, 0.918, 0.8778], ["O", 0.1351, 0.3219, 0.6734], ["Si", 0.7058, 0.1377, 0.5088], ["O", 0.1949, 0.9058, 0.5892], ["O", 0.869, 0.4411, 0.8637], ["O", 0.204, 0.4215, 0.9601], ["Si", 0.2514, 0.8388, 0.7249], ["Si", 0.3356, 0.7118, 0.9153], ["O", 0.8041, 0.8017, 0.6574], ["O", 0.1602, 0.2272, 0.6036], ["O", 0.2132, 0.3893, 0.7416], ["Si", 0.9505, 0.8594, 0.4951], ["Si", 0.8789, 0.9808, 0.8366], ["O", 0.8193, 0.6069, 0.7154], ["O", 0.0818, 0.9621, 0.9061], ["O", 0.9548, 0.2231, 0.7289], ["Si", 0.542, 0.7509, 0.5788], ["O", 0.6121, 0.2121, 0.5357], ["O", 0.458, 0.0317, 0.6942], ["Si", 0.1197, 0.9557, 0.5518], ["O", 0.24, 0.6974, 0.623], ["Si", 0.3684, 0.1543, 0.8895], ["O", 0.2889, 0.1412, 0.6544], ["Si", 0.7639, 0.4624, 0.6239], ["Si", 0.875, 0.4861, 0.699], ["Si", 0.4261, 0.7668, 0.4675], ["O", 0.2944, 0.2698, 0.4709], ["O", 0.2458, 0.5966, 0.9121], ["O", 0.4945, 0.4269, 0.449], ["O", 0.1171, 0.5965, 0.4294], ["O", 0.3926, 0.2272, 0.8496], ["Si", 0.2665, 0.7792, 0.5852], ["O", 0.4115, 0.2906, 0.7744], ["Si", 0.2786, 0.6349, 0.6639], ["Si", 0.3267, 0.3021, 0.7358], ["O", 0.8942, 0.8655, 0.4431], ["Si", 0.1398, 0.5328, 0.9358], ["O", 0.948, 0.819, 0.9494], ["O", 0.4776, 0.6391, 0.4787], ["O", 0.7078, 0.1177, 0.8933], ["Si", 0.5104, 0.165, 0.5661], ["O", 0.6196, 0.0524, 0.749], ["O", 0.3905, 0.2398, 0.5703], ["O", 0.897, 0.9988, 0.7003], ["Si", 0.4015, 0.4198, 0.6531], ["O", 0.1259, 0.8247, 0.7487], ["O", 0.7953, 0.3802, 0.7179], ["O", 0.8843, 0.4783, 0.6508], ["O", 0.7809, 0.8283, 0.7333], ["Si", 0.2683, 0.3017, 0.5838], ["O", 0.0033, 0.879, 0.5424], ["O", 0.4869, 0.1083, 0.911], ["O", 0.5471, 0.4502, 0.5227], ["Si", 0.8551, 0.2998, 0.7523], ["Si", 0.9965, 0.0951, 0.7122], ["O", 0.5868, 0.1731, 0.8132], ["O", 0.9717, 0.0104, 0.4838], ["Si", 0.6392, 0.5275, 0.5489], ["O", 0.8352, 0.7965, 0.5118], ["O", 0.2781, 0.746, 0.4682], ["Si", 0.5182, 0.801, 0.8584], ["Si", 0.6839, 0.7206, 0.6505], ["O", 0.7361, 0.3248, 0.6347], ["O", 0.3866, 0.355, 0.6958], ["Si", 0.0199, 0.2964, 0.4625], ["Si", 0.8928, 0.4192, 0.9099], ["O", 0.2039, 0.9455, 0.8076], ["Si", 0.1343, 0.4307, 0.7035], ["O", 0.1821, 0.5415, 0.6787]]}, "definitions": "The barrier for holes is the channel's valence edge less the insulator's, and that for electrons is the insulator's conduction edge less the channel's. By our own rule, the glass's valence edge passes over one filled level for every 20 anions, which in oxides usually puts it 0.2 to 0.7 eV under the highest, and with nitrogen can put it further. Its conduction edge passes over up to as many empty levels that are spread over fewer than ten atoms.", "run_times": ["r²SCAN and HSE06 on the channel's crystal in our DFT code (8 atoms): 46 s on 16 vCPUs (Intel Xeon).", "melt, quench and vibrations of the glass with PET-MAD, 6 runs (117 atoms): 2,438 to 2,602 s each on 4 vCPUs (AMD EPYC).", "r²SCAN relaxation of the glass in our DFT code, 6 runs (117 atoms): 114 to 294 s each on 16 vCPUs (AMD EPYC, Intel Xeon).", "levels of the glass in our DFT code, once with HSE06 and twice with dielectric-dependent PBE0, 6 runs (117 atoms): 205 to 374 s each on 16 vCPUs (AMD EPYC, Intel Xeon).", "melt and quench of the insulator on the channel with PET-MAD, 10 runs (247 atoms): 552 to 1,464 s each on 16 vCPUs (AMD EPYC, Intel Xeon).", "r²SCAN relaxation of the stack in our DFT code, 10 runs (247 atoms): 171 to 508 s each on 16 vCPUs (AMD EPYC, Intel Xeon)."]}